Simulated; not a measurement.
{"step": "MoO2Cl* → MoO2* + Cl*", "face": "Mo₃Si(110)", "about": "Part of a network of reactions for the thermal atomic layer deposition of Mo3Si on itself. The slab was cut from the crystal at rev-vdW-DF2's lattice (a = 4.891 Å), and is 6.7 Å thick, with its lowest 44% of atoms held and Si outermost. In rev-vdW-DF2 it had the lowest surface energy of 15 endings of 5 low-index faces that aren't polar, each in its smallest cell, at chemical potentials midway between those of the film's equilibria with its two neighbouring solids. In rev-vdW-DF2's tests of this slab with Cl, CO and an adatom, a finer k-mesh than the energies' moved an energy of adsorption by up to 0.008 eV (0.5%), a wider cell (where the site was the same) by 0.005 eV (0.3%), and more held layers by 0.05 eV (3.1%), where the percentages are of those energies' mean size.", "method": "Plane-wave PAW DFT in our DFT code. rev-vdW-DF2 made the structures and vibrations, from starts that learned potentials proposed, and r²SCAN+rVV10, optB88-vdW and RPBE are single points on those structures. optB88-vdW is close kin to rev-vdW-DF2, so their agreement shows little, and RPBE has no dispersion, so it binds large fragments too weakly. A star marks what is adsorbed. Each fragment is alone in its cell on a clean face, where a film that grows is crowded and rough. Energies are electronic, with no zero-point energy unless they say so. The slab is Mo48Si24, with its lowest 32 atoms held, in a cell of 1.35 nm² by 22.5 Å, with a dipole correction. Its k-mesh is 2×2 shifted for structures and 3×3 shifted for energies, which are extrapolated from a Gaussian smearing of 0.2 eV. Each energy had a search for lower electronic states. rev-vdW-DF2's also tested for a magnet, and the other methods have spin only where it found one. Wavenumbers are with the slab held still, so by the reduced mass the stretch of a bond to one of its atoms is too low, by up to about half where that atom is much the lighter. Reactants and products are each at their lowest found, and apart, from runs that aren't among those timed here. Atoms count as bonded within 1.22 times the sum of their covalent radii plus 0.1 Å, and hollows of different stacking aren't told apart.", "search": "The learned potential PET-MAD began 18 scans and 40 guesses with the bonds half made, and refined the lowest, which it also tried at 24 other places. Another learned potential climbed from 32 copies of the lowest tops. DFT tried 4 of the lowest paths, and a lower one may exist. Moves between sites and conformers are taken to be faster than the step. One calculator jumped between all these structures, which is the likely cause of any warning on its trajectory's energy.", "known_errors": ["Against 15 barriers of small molecules on Ru, Rh, Ir and NiAl, derived from measurements (three are those of functionals that match molecular beams, one of them RPBE), the mean absolute error was 0.41 eV (46% of the mean size) in rev-vdW-DF2, 0.50 (55%) in r²SCAN+rVV10, 0.35 (39%) in optB88-vdW and 0.16 (18%) in RPBE. On average rev-vdW-DF2 put the 7 from the gas 0.56 eV (77%) too low, the 5 splittings on the surface 0.29 eV (31%) too low and the 3 recombinations 0.28 eV (22%) too high. In rev-vdW-DF2, 29 differences between them of over 0.2 eV (0.87 on average) were 58% off, and 86% had the right sign. So rev-vdW-DF2 missed our pass mark (0.2 eV and 25%, with differences under 50% off and 85% right in sign). RPBE met it. Trends between faces are barely tested. No measured case had a halogen, a precursor or a large ligand, or was on Mo or a silicide.", "In all 26 whole reactions that were checked against tabulated enthalpies (of metal halides, carbonyls and RuO₄), all four methods put the way from the gaseous precursor to the film too far uphill, by a mean 1.6 to 1.9 eV a molecule (47% to 57% of the mean size). Their spread doesn't show this error, and how it's shared among the steps is unknown.", "A random 162 steps were searched again on PET-MAD alone, about three times as hard and from another seed. In rev-vdW-DF2 its top was over 0.1 eV lower (about 14% of a typical barrier) in 24, and that much higher in 11. Only 10 of the lower ones were converged saddles that lead to the products, and those were at most 0.5 eV lower.", "As a test of the program alone, VASP made r²SCAN+rVV10 single points on the same structures for 1099 steps of smaller fragments without spin. Its barriers differed from our DFT code's by a mean 0.004 eV (0.6% of their mean size), and by at most 0.03."], "outcome": "The top is a saddle that was converged on DFT's forces, with a negative curvature along its mode. DFT relaxations from its two sides gave the structures before and after it. Those could stop at 0.05 eV/Å, so either may be a shelf and no true minimum.", "top_above_the_reactants_eV": {"rev-vdW-DF2": 0.36, "r²SCAN+rVV10": 0.44, "optB88-vdW": 0.35, "RPBE": 0.45, "range": "0.10 eV, 25% of their mean size (0.09 eV without RPBE)"}, "reaction_energy_eV": {"rev-vdW-DF2": -0.09, "r²SCAN+rVV10": 0.0, "optB88-vdW": -0.08, "RPBE": -0.13, "range": "0.13 eV, of values near zero (0.09 eV without RPBE)", "signs": "too near zero to tell"}, "rates": {"about": "By transition-state theory, at kT/h over the highest in free energy of the top and the two sides, with no tunnelling, diffusion or count of equivalent paths. Where two fragments meet, a constant is per site, and is to be multiplied by both coverages. The adsorbate's atoms vibrate harmonically on a rigid slab, with imaginary modes and those under 50 cm⁻¹ raised to that, which understates the entropy of what is loosely bound.", "°C": [200, 300, 400], "forward": {"rev-vdW-DF2_zero_point_change_to_the_top_eV": -0.02, "rev-vdW-DF2_prefactor_over_the_top_at_300_°C_per_s": "5.2e+12", "log10_rate_constant_per_s": {"rev-vdW-DF2": [9.1, 9.8, 10.2], "r²SCAN+rVV10": [8.3, 9.1, 9.6], "optB88-vdW": [9.2, 9.8, 10.3], "RPBE": [8.1, 8.9, 9.5], "range": [1.1, 0.9, 0.8], "range_without_RPBE": [0.9, 0.7, 0.7]}}, "backward": {"rev-vdW-DF2_zero_point_change_to_the_top_eV": -0.01, "rev-vdW-DF2_prefactor_over_the_top_at_300_°C_per_s": "6.0e+12", "log10_rate_constant_per_s": {"rev-vdW-DF2": [8.1, 9.0, 9.5], "r²SCAN+rVV10": [8.2, 9.1, 9.6], "optB88-vdW": [8.3, 9.1, 9.7], "RPBE": [6.7, 7.8, 8.6], "range": [1.6, 1.3, 1.1], "range_without_RPBE": [0.2, 0.1, 0.2]}}}, "in_rev-vdW-DF2": {"apart": {"MoO2Cl*": "Mo to 3 Mo and 2 Si; O to 1 Mo and 1 Si; O to 1 Si", "MoO2*": "Mo to 3 Mo and 3 Si; O to 1 Si (×2)", "Cl*": "Cl to 1 Mo and 1 Si"}, "along_the_path": {"before": {"eV_against_the_top_on_the_structures_mesh": -0.36, "parting_Mo1–Cl2_Å": 2.35, "bonded": "Mo to 3 Mo and 2 Si; O to 1 Mo and 1 Si; O to 1 Si"}, "top": {"eV_against_the_top_on_the_structures_mesh": 0.0, "parting_Mo1–Cl2_Å": 3.69, "bonded": "Mo to 3 Mo and 2 Si; Cl to 1 Mo; O to 1 Mo and 1 Si; O to 1 Si"}, "after": {"eV_against_the_top_on_the_structures_mesh": -0.32, "parting_Mo1–Cl2_Å": 3.98, "bonded": "Mo to 3 Mo and 3 Si; Cl to 1 Mo; O to 1 Si (×2)"}}, "at_the_top": {"bonds_to_the_slab_Å": {"Mo1–Si(s)": [2.49, 2.67], "Mo1–Mo(s)": [2.58, 2.77, 3.02], "Cl2–Mo(s)": [2.46], "O3–Si(s)": [1.72], "O3–Mo(s)": [2.43], "O4–Si(s)": [1.74]}, "own_bonds_Å": {"Mo1–O3": 1.98, "Mo1–O4": 1.88}, "bader_charge_e": -2.13, "bader_charges_e": {"Mo1": 1.03, "Cl2": -0.58, "O3": -1.32, "O4": -1.25}, "work_function_eV": {"clean": 4.7, "with_it": 5.12}, "d_band_centre_of_the_bonded_atoms_when_clean_eV": -0.34, "largest_move_of_a_slab_atom_Å": 0.18, "wavenumbers_cm-1": "20i 68 78 142 163 183 232 239 453 474 539 641", "structure_Å": "Mo1 0.00 0.00 0.97; Cl2 -0.68 3.48 1.97; O3 -1.95 -0.03 1.28; O4 1.11 -1.37 1.63; Mo(s) -0.95 1.30 -1.58; Mo(s) 1.07 -0.15 -1.58; Mo(s) -1.42 -1.44 -0.63; Si(s) 1.11 2.03 0.06; Si(s) 1.06 -2.31 0.16; Mo(s) -0.60 3.94 -0.45; Si(s) -3.04 0.58 0.09"}}, "run_times": ["a search for a fragment's poses with the learned potential PET-MAD (76 atoms): 506 s on 16 vCPUs (AMD EPYC).", "a search for a step's saddles with the learned potential PET-MAD (76 atoms): 436 s on 16 vCPUs (AMD EPYC).", "rev-vdW-DF2 search for a saddle and its ends in our DFT code, with the learned potential PET-MAD choosing the steps, 2 runs (76 atoms): 713 to 1,200 s each on 16 vCPUs (AMD EPYC).", "rev-vdW-DF2 relaxation of a slab in our DFT code (72 atoms): 31 s on 16 vCPUs (AMD EPYC).", "rev-vdW-DF2 single point on a slab in our DFT code, with a search for lower electronic states, 3 runs (72 to 76 atoms): 19 to 360 s each on 16 vCPUs (AMD EPYC).", "r²SCAN+rVV10 single point on a slab in our DFT code, with a search for lower electronic states, 2 runs (72 to 76 atoms): 95 to 190 s each on 16 vCPUs (AMD EPYC).", "optB88-vdW single point on a slab in our DFT code, with a search for lower electronic states, 2 runs (72 to 76 atoms): 30 to 75 s each on 16 vCPUs (AMD EPYC).", "RPBE single point on a slab in our DFT code, with a search for lower electronic states, 2 runs (72 to 76 atoms): 39 to 61 s each on 16 vCPUs (AMD EPYC).", "searches for saddles and their ends with a learned potential, and not DFT (76 atoms): 17 s on one shared H100.", "rev-vdW-DF2 force constants of an adsorbate by finite differences in our DFT code (76 atoms): 435 s on 16 vCPUs (AMD EPYC)."]}